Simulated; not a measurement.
{"formula": "NaCrSi2O6", "space_group": "C2/c", "property": "relaxed structure and ground state", "method": {"name": "r²SCAN0", "program": "dft", "in_general": "The crystal is relaxed with density functional theory in a plane-wave PAW code, using r²SCAN0, a hybrid of r²SCAN with a quarter of exact exchange, with spin. DFT starts from a learned potential's guess (PET-MAD or PET-OMat) where that lies near the starting structure, and from the starting structure too where the guess goes far. A few collinear magnetic orders are tried wherever a moment survives, and the relaxation keeps the starting symmetry unless such an order lowers it. All this is at 0 K, for perfectly ordered crystals, without zero-point energy, spin–orbit coupling, a Hubbard U or long-range dispersion forces. Here r²SCAN relaxes each crystal first and searches its magnetic orders. r²SCAN0 then relaxes it again on a coarser k-mesh, and its energy is corrected to the usual mesh by the change that r²SCAN shows between the two. In HSE06, where we tested it, that leaves an error of about 2 meV per atom in an insulator, and up to 20 in a metal. Where both functionals give a crystal no moments and a gap of over 0.15 eV, and r²SCAN shows that the coarser mesh displaces its structure, that is corrected in the same way."}, "structure": {"cell": {"a": 9.536, "b": 8.667, "c": 5.255, "beta": 107.79}, "sites": [["Na", "4e", 0, 0.2011, 0.25], ["Cr", "4e", 0, 0.5921, 0.25], ["Si", "8f", 0.2071, 0.0915, 0.7638], ["O", "8f", 0.114, 0.4207, 0.1371], ["O", "8f", 0.1389, 0.2588, 0.6956], ["O", "8f", 0.147, 0.0086, 0.9879]], "relaxed_in": "r²SCAN0", "starting_structure": "a measured one from the Crystallography Open Database", "before_relaxation": {"space_group": "C2/c", "cell": {"a": 9.572, "b": 8.709, "c": 5.268, "beta": 107.5}, "sites": [["Na", "4e", 0, 0.2001, 0.25], ["Cr", "4e", 0, 0.5923, 0.25], ["Si", "8f", 0.2074, 0.0918, 0.7657], ["O", "8f", 0.1137, 0.4216, 0.1366], ["O", "8f", 0.1395, 0.2589, 0.6967], ["O", "8f", 0.1471, 0.0095, 0.9908]]}}, "values": {"volume_Å3_per_atom": 10.34, "density_g_per_cm3": 3.65, "formation_energy_eV_per_atom": -2.879, "band_gap_eV": 6.47, "least_direct_gap_eV": 6.61, "magnetic_order": "ferromagnetic", "net_spin_moment_μB_per_formula_unit": 3.0, "largest_atomic_spin_moment_μB": 2.44}, "measured": ["Measured at an unlisted temperature: a = 9.572 Å, b = 8.709 Å, c = 5.268 Å and β = 107.50° (Origlieri et al., American Mineralogist 88, 1025, 2003; COD 9003044). The relaxed volume is 1.3% smaller. In the measured cell, the relaxed fractional coordinates put every atom within 0.02 Å of its measured place."], "notes_on_the_results": {"notes": ["Relaxed NaCrSi₂O₆: space group C2/c, 20 atoms in the primitive cell, 10.34 Å³ per atom, 3.65 g/cm³", "Neighbours: Na has 8 O (6 at 2.36 to 2.40 and 2 at 2.80 Å). Cr has 6 O (2 at 1.93, 2 at 2.00 and 2 at 2.03 Å) [CrO₆ octahedron, angles 81 to 96°]. Si has 4 O (1 at 1.58, 2 at 1.63 and 1 at 1.64 Å) [SiO₄ tetrahedron, angles 106 to 117°]. O1 has 1 Si at 1.63 Å, 2 Cr at 2.00 and 2.03 Å and 1 Na at 2.36 Å. O2 has 1 Si at 1.58 Å, 1 Cr at 1.93 Å (Si–O–Cr 146°) and 1 Na at 2.37 Å. O3 has 2 Si at 1.63 and 1.64 Å (140° apart) and 2 Na at 2.40 and 2.80 Å. The shortest Na–Si distance is 2.97 Å, Si–Si 3.07 Å, Cr–Cr 3.07 Å, Cr–Si 3.16 Å and Na–Cr 3.18 Å.", "Formation energy: −2.879 eV per atom, from bcc Na (space group Im-3m), antiferromagnetic bcc Cr (space group Im-3m), Si (space group Fd-3m) and O₂ molecules.", "Magnetism: undecided, since r²SCAN0 can't rank its best parallel and opposed orders. The results here are for the one that is ferromagnetic, with a net moment of 3.00 μB per formula unit (μ₀M = 0.338 T). The moments within atomic spheres, whose radii are about 0.4 of each atom's shortest bond and so grow with it, are Cr 2.44 μB. r²SCAN searched the magnetic orders from 11 collinear starts, and its best with opposed spins was then relaxed in r²SCAN0 too. In r²SCAN0 that lies 0.1 meV per Cr above parallel spins, which is too little to rank them. In r²SCAN itself, the best order with opposed spins lies 0.3 meV per Cr above parallel spins.", "r²SCAN had relaxed the crystal to 10.50 Å³ per atom.", "Band gap (r²SCAN0): 6.47 eV, indirect, from the zone-boundary point k = (0.5, 0.5, 0) to a point near k = (0.06, 0, −0.43). Both edges belong to the majority spin. The least direct gap within one spin is 6.61 eV, at the zone-boundary point k = (0.5, 0.5, 0). On this structure r²SCAN's gap is 2.97 eV, and its least direct gap within one spin is 3.02 eV. Here k is in the reciprocal axes of the conventional cell."]}, "run_times": {"this_calculation": ["r²SCAN single point, 7 runs (20 atoms): from 4 s (32 k-points, light settings) to 11 s (32 k-points, spin-polarised) on 4 vCPUs, summing to 49 s.", "r²SCAN single point, 14 runs (spin-polarised): from 5 s (40 atoms, 16 k-points, light settings) to 36 s (40 atoms, 105 k-points) on 16 vCPUs, summing to 3.2 min.", "r²SCAN relaxation (20 atoms, 45 k-points, spin-polarised, 6 steps): 8 s on 16 vCPUs (AMD EPYC).", "r²SCAN0 single point, 2 runs (spin-polarised): 25 s (20 atoms, 32 k-points) and 45 s (40 atoms, 16 k-points) on 16 vCPUs (AMD EPYC).", "PBEsol+U single point, 2 runs (spin-polarised): 11 s (20 atoms, 12 k-points) and 20 s (40 atoms, 6 k-points) on 4 vCPUs (Intel Xeon).", "r²SCAN0 single point, 2 runs (spin-polarised): 1.8 min (20 atoms, 32 k-points) and 11 min (40 atoms, 16 k-points) on 16 vCPUs (Intel Xeon).", "r²SCAN0 relaxation, 2 runs (spin-polarised, 5 steps): 88 s (20 atoms, 32 k-points) and 7.4 min (40 atoms, 16 k-points) on 16 vCPUs (AMD EPYC).", "r²SCAN single point with band energies, 2 runs (20 atoms, 175 k-points, spin-polarised): 12 s (bands at 48 k-points) and 15 s (bands at 107 k-points) on 16 vCPUs (AMD EPYC).", "r²SCAN0 single point with band energies (20 atoms, 36 k-points, bands at 2 k-points, spin-polarised): 43 s on 16 vCPUs (Intel Xeon).", "Together these used 7.5 vCPU-hours."]}}